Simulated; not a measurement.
{"formula": "SrPd3Al2", "space_group": "P6/mmm", "property": "relaxed structure and formation energy", "method": {"name": "r²SCAN", "program": "dft", "known_error": "On alloys and other crystals with few anions or none in our tests, it missed measured formation enthalpies by 0.05 eV per atom and volumes by 1.5% on average. Its competing phases and elements may have used one too. Put on one zero, their energies agreed within 0.13 meV per atom in nine of ten, but about one magnetic run in fifty ended in another state."}, "notes": ["A learned potential took the relaxation's first steps, and DFT finished it. No distortion of lower symmetry was looked for, except any that an order of spins or orbitals brings, so the crystal may be unstable against one.", "The hull is built from a list of measured and predicted phases of these elements, in the same method. Most of those were relaxed by a learned potential and then loosely by DFT, which in a few left the potential's cell as it was.", "In our tests the cohesive energies of 22 transition metals missed by 0.4 eV per atom on average, and a compound carries its elements' errors in proportion.", "The states at the Fermi level are averaged over about 0.1 eV.", "The formation energy is relative to fcc Sr (ferromagnetic in r²SCAN, unlike the real metal; the moments lower that metal by about 8 meV per Sr atom), fcc Pd (ferromagnetic in r²SCAN, unlike the real metal; the moments lower that metal by about 10 meV per Pd atom) and fcc Al.", "Our list of phases has no other structure of this formula, so none was compared."], "structure": {"cell": {"a": 5.712, "c": 3.919}, "sites": [["Sr", "1a", 0, 0, 0], ["Pd", "3g", 0.5, 0, 0.5], ["Al", "2c", "1/3", "2/3", 0]], "relaxed_in": "r²SCAN", "before_relaxation": {"source": "a calculated one from the Open Quantum Materials Database", "space_group": "P6/mmm", "cell": {"a": 5.74, "c": 3.939}, "sites": [["Sr", "1a", 0, 0, 0], ["Pd", "3g", 0.5, 0, 0.5], ["Al", "2c", "1/3", "2/3", 0]]}}, "values": {"formation_energy_eV_per_atom": -0.858, "energy_above_hull_meV_per_atom": 0, "cohesive_energy_eV_per_atom": 4.4, "band_gap_eV": 0.0, "states_at_fermi_level_per_eV_per_atom": 0.22, "unenhanced_sommerfeld_coefficient_mJ_per_K2_per_mol_of_atoms": 0.52, "density_g_per_cm3": 6.91, "volume_Å3_per_atom": 18.46, "magnetic_order": "none", "dimensions_of_bonding": 3, "is_polar": false, "nearest_neighbours_Å": {"Pd–Al": 2.56, "Sr–Al": 3.3}, "neighbours": {"Sr": "6 Al at 3.30 Å, 12 Pd at 3.46 Å and 2 Sr at 3.92 Å", "Pd": "4 Al at 2.56 Å, 4 Pd at 2.86 Å and 4 Sr at 3.46 Å", "Al": "6 Pd at 2.56 Å, 3 Al at 3.30 Å and 3 Sr at 3.30 Å"}, "lowest_mixture_of_other_formulas": [{"formula": "SrPd2Al", "space_group": "Pmmn", "share_of_atoms": 0.667, "formation_energy_eV_per_atom": -0.785, "structure_is_from": "Alexandria"}, {"formula": "PdAl", "space_group": "P2_13", "share_of_atoms": 0.333, "formation_energy_eV_per_atom": -0.926, "structure_is_from": "the Materials Project"}], "energy_above_that_mixture_meV_per_atom": -26}, "notes_on_the_results": {"notes": ["The relaxed crystal is itself among the listed phases, one built by analogy with a form of SrPt₃Al₂.", "No lower state came from starting with parallel spins."]}, "run_times": {"relaxation_and_ground_state": ["The learned potential PET-MAD, first guess at the structure, which DFT may not use (6 atoms): 14 s on 4 vCPUs (AMD EPYC).", "r²SCAN single point, 5 runs (6 atoms): from 7 s (324 k-points, light settings) to 10 s (1,053 k-points) on 4 vCPUs (AMD EPYC), summing to 42 s.", "r²SCAN relaxation (6 atoms, 490 k-points, 5 steps): 13 s on 4 vCPUs (AMD EPYC).", "r²SCAN relaxation (6 atoms, 1,053 k-points, 5 steps): 11 s on 16 vCPUs (AMD EPYC).", "r²SCAN single point with band energies (6 atoms, 490 k-points, bands at 185 k-points): 12 s on 4 vCPUs (AMD EPYC).", "Together these used 8.3 vCPU-minutes."]}}